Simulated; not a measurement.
{"material": "amorphous Sc₂O₃", "defect": "F in place of O", "method": "These results are calculated by density functional theory, in the hybrid HSE06 unless a key names another functional. The film is modelled by 6 periodic cells, with no surface, which were chosen from 11 for a low energy and a wide gap. First the learned potential PET-MAD-S 1.6 quenched them from the melt at about 300 K/ps, with springs to keep hot anions from pairing. r²SCAN then aged each by keeping whichever of over 100 local disturbances lowered it, and r²SCAN+rVV10 relaxed it to zero stress. Plain r²SCAN then relaxed its atoms once more. Each site is a random O atom of a cell. The film only relaxes about the defect, and isn't melted or annealed with it, so an impurity that was there during growth may be bonded otherwise. Our plane-wave PAW DFT code relaxed each charge at fixed volume and spin, first in r²SCAN (500 eV) from distorted starts and from the neighbouring charges' structures, and then in HSE06 (450 eV) from the best of those, at Γ. Spin–orbit coupling and zero-point motion are left out. Charged cells have Kumagai and Oba's correction, and vertical levels that of Gake et al., both in our own code, with the film's dielectric constants from perturbation theory in r²SCAN, at Γ in one to three of its cells. A carrier that is trapped away from the defect gets a point charge of its own, even in a neutral cell. With a distant carrier the correction is rough, and can be off by more than the error stated below.", "known_error": "In our tests, mostly on vacancies, H and main-group guests in oxides and nitrides, a site's thermodynamic level in HSE06 moved by 0.05 eV in VASP at the same structures (root mean square), by 0.2 in a cell four times as large, and by 0.2 with 60% more starts, which moved a mean of six sites by 0.1. Most hardly moved, and a few by 1 eV or more. Those starts moved HSE06's vertical levels by 0.4 eV, and formation energies in both HSE06 and r²SCAN by 0.2, apart from two sites in Si₃N₄. Where we compared them, HSE06's gaps of such cells lay from about 1.5 eV under measured ones (SiO₂ and AlN) to about 1 over (Nb₂O₅), so whether a level near an edge is in a real film's gap isn't settled.", "check_against_measurements": "In HSE06, eleven vertical levels in amorphous oxides were 0.9 eV from measured absorption, photoemission and detrapping energies (root mean square), which misses our bar of 0.6, though an absorption also has the attraction that these leave out. The error in a change was 1.2 eV, against 2.1 for predicting none. HSE06's thermodynamic levels in two silicate glasses failed against redox potentials in melts: under 80% of pairs were in order, and changes were worse than predicting none. A melt compensates each charge and these cells don't, and the errors follow the defect's charge, by about 1 eV for each unit.", "definitions": "A level is the Fermi level at which two relaxed charges are equal in energy, whatever barrier lies between them. A vertical level keeps the atoms of its first charge, and has no attraction between electron and hole. Each method's edges are its own highest filled and lowest empty levels of the same cell with nothing added. They can be tail states, and they and the film's own traps can lie on the miscoordinated atoms that a fast quench leaves. U is the level at which a charge gains an electron less that at which it loses one. It is given only at sites where every carrier is on or beside the defect, so its mean needn't be the difference of the mean levels. A carrier counts as spread if under about half of it lies in a sphere of 15 atoms' volume. So small a cell can't hold a shallow, hydrogen-like state. A state with no unpaired electron is spin-restricted. Each method has its own state of each charge, which is the lowest that it found, except that one with a spread carrier has to be 0.7 eV lower to count, and one with a carrier trapped elsewhere 0.5 eV. Charges that weren't tried can be lower, as the film itself can trap further carriers. A bond is any contact within 0.45 Å of the covalent radii's sum that no third atom bridges at over 80°. But two cations, or two anions, that have two N or O neighbours in common count as bonded only if they share a filled orbital near the gap. Formation energies have the Fermi level at the method's own valence edge, and exchange atoms with F₂ molecules and O₂ molecules. They leave out what the glass itself gained, where undoing the defect shows a gain. An atom's spin or share is that in its Voronoi cell. Where a state lists contacts between the film's cations, two that have an N or O neighbour in common appear only if they share a filled orbital near the gap. A real bond can be missing from that list.", "charges_tried": ["+1", "0", "−1"], "site": "5 of 6", "place_angstrom": [0.93, 9.63, 4.45], "bonds_of_the_O_that_was_there_in_r2scan": "Sc at 2.06, Sc at 2.07, Sc at 2.18, Sc at 2.29 Å", "the_host_cells_atoms_by_number_of_bonds_in_r2scan": {"O": {"3": 8, "4": 53, "5": 2}, "Sc": {"5": 11, "6": 26, "7": 5}}, "structure_before_relaxing_made_from_the_r2scan_host": {"lattice_angstrom": [[10.518, -0.123, 0.108], [-0.118, 10.982, 0.083], [0.105, 0.084, 10.846]], "positions_angstrom": {"O1": [6.5, -0.03, 3.46], "O2": [6.84, 2.67, 5.05], "O3": [3.23, 4.29, 2.77], "O4": [3.95, -0.95, 3.33], "O5": [5.04, 7.86, 0.3], "O6": [5.99, 0.11, 6.39], "O7": [1.18, 1.28, 5.27], "O8": [9.23, 2.09, 10.16], "O9": [8.89, 8.97, 6.63], "O10": [5.4, 5.91, -1.46], "O11": [10.9, 10.58, 10.19], "O12": [6.25, -0.32, 0.74], "O13": [9.0, -0.37, 1.39], "O14": [6.27, 8.39, 5.98], "O15": [8.16, 3.49, 7.5], "O16": [5.26, 9.25, 8.31], "O17": [3.16, 1.71, 8.37], "O18": [5.86, 2.42, 2.44], "O19": [6.55, 3.13, 10.33], "O20": [8.63, 0.66, 7.03], "O21": [10.67, 5.75, 2.15], "O22": [0.53, 10.8, 7.45], "O23": [5.48, 3.18, 7.77], "O24": [0.5, 2.74, 8.07], "O25": [7.52, 6.22, 3.82], "O26": [0.6, 2.98, 2.21], "O27": [2.74, 4.35, 7.74], "O28": [1.46, 2.12, 10.8], "O29": [7.48, 7.95, 8.78], "O30": [11.72, 0.1, 1.99], "O31": [9.42, 0.78, 4.06], "O32": [5.35, 4.83, 4.64], "O33": [3.49, 9.95, 0.95], "O34": [5.79, 8.33, 3.07], "O35": [3.35, 1.62, 3.09], "O36": [3.02, 10.1, 9.26], "O37": [5.55, 5.5, 1.45], "O38": [8.7, 8.67, 3.5], "O39": [9.23, 3.96, 4.58], "O40": [8.34, 5.58, 9.3], "O41": [8.46, 2.61, 1.83], "O42": [0.13, 5.57, 7.64], "O43": [3.38, 10.1, 5.92], "O44": [1.27, 3.91, 5.24], "O45": [11.55, 6.57, 4.77], "O46": [8.19, 5.34, 1.13], "O47": [3.52, 7.18, 3.81], "O48": [-0.1, 8.02, 9.47], "O49": [8.73, 6.26, 6.18], "O50": [6.28, 5.56, 6.9], "O51": [2.6, 6.85, 1.38], "O52": [7.87, 8.06, 0.92], "O53": [2.52, 6.78, 9.68], "O54": [5.7, 11.73, 9.17], "O55": [8.25, 10.55, 9.48], "O56": [1.39, 8.05, 7.1], "O57": [3.48, 4.03, 10.62], "O58": [3.83, 2.79, 5.69], "O59": [3.76, 6.68, 6.73], "O60": [-0.04, 8.36, 1.3], "O61": [3.76, 12.43, 0.53], "O62": [0.44, 4.79, 10.35], "Sc63": [4.93, 9.73, 10.27], "Sc64": [2.27, 8.16, 5.33], "Sc65": [4.77, 0.51, 2.03], "Sc66": [1.0, 6.9, 11.03], "Sc67": [4.08, 6.03, 10.86], "Sc68": [-0.15, 9.83, 2.69], "Sc69": [2.46, 0.13, 4.19], "Sc70": [1.27, 9.39, 8.56], "Sc71": [10.0, 0.84, 8.66], "Sc72": [1.88, 3.52, 9.44], "Sc73": [7.03, 6.83, 10.56], "Sc74": [2.06, 2.59, 6.62], "Sc75": [2.07, 5.88, 3.12], "Sc76": [4.53, 3.13, 3.89], "Sc77": [4.14, 10.96, 7.67], "Sc78": [3.9, 8.4, 2.1], "Sc79": [8.91, 6.89, 2.31], "Sc80": [9.2, 7.08, 8.05], "Sc81": [5.51, 6.31, 3.33], "Sc82": [9.27, 9.21, -0.13], "Sc83": [2.1, 6.3, 7.84], "Sc84": [7.44, 4.71, 5.33], "Sc85": [7.19, 9.55, 2.24], "Sc86": [7.39, 1.07, 10.39], "Sc87": [6.74, 4.52, 8.58], "Sc88": [9.63, 4.0, 8.81], "Sc89": [10.09, -0.31, 5.8], "Sc90": [7.99, 7.82, 5.19], "Sc91": [4.67, 2.43, 9.55], "Sc92": [5.48, 7.33, 7.62], "Sc93": [4.44, 4.57, 6.56], "Sc94": [2.24, 11.23, 10.89], "Sc95": [7.3, 9.84, 7.71], "Sc96": [10.63, 2.53, 4.25], "Sc97": [6.94, 1.9, 6.86], "Sc98": [2.62, 2.8, 1.51], "Sc99": [7.62, 1.66, 3.51], "Sc100": [6.74, 3.82, 1.28], "Sc101": [9.84, 4.16, 1.33], "Sc102": [5.27, 9.84, 4.9], "Sc103": [-0.06, 5.33, 5.59], "Sc104": [-0.33, 1.41, 0.99], "F105": [0.93, 9.63, 4.45]}}, "gap_in_hse06_ev": 5.32, "gap_in_r2scan_ev": 4.04, "levels": [{"charges": "+1/0", "above_valence_edge_in_hse06_ev": 4.86, "below_conduction_edge_in_hse06_ev": 0.46, "above_valence_edge_in_r2scan_ev": 3.92, "notes_on_hse06": ["Here a carrier lies mainly on the film's atoms beyond the defect's first neighbours at charge 0, in a trap that the film has anyway or that the defect made."]}, {"charges": "0/−1", "above_valence_edge_in_hse06_ev": 4.91, "below_conduction_edge_in_hse06_ev": 0.41, "notes_on_hse06": ["Here a carrier lies mainly on the film's atoms beyond the defect's first neighbours at charge 0 and −1, in a trap that the film has anyway or that the defect made."]}], "states_in_hse06": [{"charge": "+1", "unpaired_electrons": 0, "lowest_of_the_charges_tried_at_fermi_levels": "below 4.86 eV", "formation_energy_in_hse06_ev": -3.66, "formation_energy_in_r2scan_ev": -2.82, "correction_included_in_hse06_ev": 0.06, "bonds_of_the_added_F": "Sc at 2.12, Sc at 2.18, Sc at 2.40, Sc at 2.64 Å", "unpaired_electrons_tried_in_either_method": [0], "starts": {"HSE06": 2, "r²SCAN": 7}, "largest_force_ev_per_angstrom": 0.009, "relaxed_positions_of_atoms_that_moved_over_0.15_angstrom": {"O17": [3.08, 1.67, 8.64], "O30": [11.65, 0.14, 2.34], "O31": [9.31, 0.87, 4.2], "O36": [3.07, 10.02, 9.13], "O43": [3.46, 9.88, 5.93], "O45": [11.69, 6.55, 4.82], "Sc64": [2.6, 7.95, 5.5], "Sc69": [2.33, 0.22, 3.91], "Sc77": [4.2, 10.84, 7.59], "Sc89": [9.97, -0.21, 5.87], "Sc94": [2.41, 11.37, 10.53]}}, {"charge": "0", "unpaired_electrons": 1, "carriers": "some trapped elsewhere in the film", "lowest_of_the_charges_tried_at_fermi_levels": "above 4.86 eV and below 4.91 eV", "formation_energy_in_hse06_ev": 1.2, "formation_energy_in_r2scan_ev": 1.1, "bonds_of_the_added_F": "Sc at 2.13, Sc at 2.17, Sc at 2.36 Å", "shortest_new_or_shortened_unbridged_contacts_between_the_films_cations": ["Sc101–Sc104 at 2.72 Å"], "atoms_with_most_spin": [{"atom": "Sc104", "spin": 0.43, "from_the_added_atom_angstrom": 4.6, "bonds": "O at 2.07, O at 2.17, O at 2.18, O at 2.25, O at 2.27, O at 2.36, Sc at 2.72, O at 2.77 Å"}, {"atom": "Sc101", "spin": 0.33, "from_the_added_atom_angstrom": 6.5, "bonds": "O at 2.05, O at 2.08, O at 2.10, O at 2.11, O at 2.13, Sc at 2.72 Å"}], "unpaired_electrons_tried_in_either_method": [1], "starts": {"HSE06": 3, "r²SCAN": 10}, "largest_force_ev_per_angstrom": 0.04, "relaxed_positions_of_atoms_that_moved_over_0.15_angstrom": {"O30": [11.8, 0.05, 2.16], "O43": [3.47, 9.84, 5.99], "O45": [11.7, 6.56, 4.84], "Sc64": [2.63, 7.94, 5.53], "Sc68": [-0.29, 9.86, 2.59], "Sc69": [2.33, 0.21, 3.86], "Sc89": [9.99, -0.21, 5.85], "F105": [0.77, 9.64, 4.42]}}, {"charge": "−1", "unpaired_electrons": 2, "carriers": "some trapped elsewhere in the film", "lowest_of_the_charges_tried_at_fermi_levels": "above 4.91 eV", "formation_energy_in_hse06_ev": 6.11, "correction_included_in_hse06_ev": 0.11, "bonds_of_the_added_F": "Sc at 2.14, Sc at 2.29, Sc at 2.39, Sc at 2.65 Å", "atoms_with_most_spin": [{"atom": "Sc93", "spin": 0.37, "from_the_added_atom_angstrom": 6.4, "bonds": "O at 2.09, O at 2.10, O at 2.10, O at 2.12, O at 2.12 Å"}, {"atom": "Sc78", "spin": 0.29, "from_the_added_atom_angstrom": 4.0, "bonds": "O at 2.04, O at 2.14, O at 2.15, O at 2.15, O at 2.17, O at 2.27 Å"}, {"atom": "Sc81", "spin": 0.28, "from_the_added_atom_angstrom": 5.8, "bonds": "O at 2.05, O at 2.10, O at 2.13, O at 2.13, O at 2.17 Å"}, {"atom": "Sc76", "spin": 0.23, "from_the_added_atom_angstrom": 5.5, "bonds": "O at 2.06, O at 2.09, O at 2.14, O at 2.18, O at 2.27, O at 2.54 Å"}], "other_minima": [{"uncorrected_energy_over_this_in_hse06_ev": 0.09, "unpaired_electrons": 2}, {"uncorrected_energy_over_this_in_hse06_ev": 0.39, "unpaired_electrons": 0}], "unpaired_electrons_tried_in_either_method": [0, 2], "starts": {"HSE06": 4, "r²SCAN": 16}, "largest_force_ev_per_angstrom": 0.025, "relaxed_positions_of_atoms_that_moved_over_0.15_angstrom": {"O17": [3.11, 1.83, 8.47], "O30": [11.64, 0.07, 1.87], "O37": [5.67, 5.5, 1.3], "O43": [3.46, 9.82, 5.99], "O54": [5.77, 11.87, 9.01], "O58": [3.75, 1.56, 5.69], "Sc64": [2.57, 7.96, 5.53], "Sc69": [2.71, 0.3, 4.52], "Sc76": [4.48, 3.01, 4.1], "Sc92": [5.58, 7.4, 7.72], "Sc93": [4.45, 4.8, 6.58]}}]}